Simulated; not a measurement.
{"formula": "GdAgGe", "space_group": "P-62m", "property": "sound speeds, the Debye temperature, and rough estimates of the thermal conductivity", "method": {"name": "Christoffel's equation for sound, starting from the crystal as relaxed in r²SCAN", "program": "dft", "run_in": "r²SCAN", "by_quantity": ["Debye temperature, longitudinal speed of sound, transverse speed of sound: r²SCAN, from the elastic constants"], "in_general": "The elastic constants, from strained cells in the ground state's own method, give the speeds and the Debye temperature. Cahill's model gives the conductivity of a glass, and Slack's formula a rough one for the crystal, with no scattering calculated and the anharmonicity guessed from Poisson's ratio. In our test on 51 measured crystals, with r²SCAN's elastic constants, Slack's was typically off by a factor of 2.6, either way. The ground state's own program gives the stresses. Our own scripts fit the elastic constants to them, and apply the published formulas."}, "values": {"longitudinal_sound_speed_of_a_polycrystal_in_km/s": 4.22, "shear_sound_speed_of_a_polycrystal_in_km/s": 2.44, "Debye_mean_of_the_sound_speeds_in_km/s": 2.7, "highest_sound_speed_in_any_direction_in_km/s": 4.38, "lowest_sound_speed_in_any_direction_in_km/s": 2.24, "acoustic_impedance_of_a_polycrystal_in_MRayl": 37.4, "Debye_temperature_from_the_elastic_constants_in_K": 291, "least_lattice_thermal_conductivity_at_300_K_by_Cahill's_model_in_W/(m_K)": 0.62, "lattice_thermal_conductivity_at_300_K_by_Slack's_formula_in_W/(m_K)": null}, "structure": {"cell": {"a": 7.19, "c": 4.241}, "sites": [["Gd", "3f", 0.4153, 0, 0], ["Ag", "3g", 0.7502, 0, 0.5], ["Ge", "1a", 0, 0, 0], ["Ge", "2d", "1/3", "2/3", 0.5]], "relaxed_in": "r²SCAN", "starting_structure": "a measured one from the Crystallography Open Database"}, "notes_on_the_results": {"notes": ["Sound, from the elastic constants by the DFT code's r²SCAN: in a polycrystal 4.22 km/s lengthwise and 2.44 in shear, from a bulk modulus of 87.8 GPa, a shear modulus of 52.8 GPa and a density of 8.86 g/cm³. Its acoustic impedance is 37.4 MRayl.", "The three waves' speeds in km/s are 4.07, 2.68 and 2.34 along a; 4.16, 2.68 and 2.68 along c. Over all directions they range from 2.24 to 4.38.", "Debye temperature: 291 K, from a mean speed of 2.70 km/s, which is over the single crystal's directions and weights the slowest waves most.", "Cahill's model gives 0.62 W/(m K) at 300 K for the conductivity that its lattice would have as a glass, which is roughly the least that it could have.", "In r²SCAN it is a metal, whose electrons carry and scatter heat, so Slack's estimate is left out."]}, "run_times": {"this_calculation": ["r²SCAN relaxation in a fixed cell for the elastic constants, 9 runs (18 atoms, 308 k-points, spin-polarised): from 5.3 min (4 steps) to 17 min (5 steps) on 16 vCPUs, summing to 93 min."]}}